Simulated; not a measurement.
{"formula": "CrTi2F9", "space_group": "C2", "property": "surface energy and band edges", "of": {"face": "(1 1 1)", "terminations": ["F (out of 3 F), with CrTi2F6 at 1.95 Å beneath it as cut", "2 F (out of 3 F), with CrTi2F6 at 1.95 Å beneath it as cut"]}, "method": {"name": "r²SCAN+U (U = 1 eV on Cr and 1.4 eV on Ti) on a slab", "program": "dft"}, "notes": ["The cut shares one plane's atoms unevenly between the two sides, and a face that ends in a whole plane can have very different values.", "The cut breaks 4.4 Cr–F (1.89 to 1.93 Å) and 2.2 Ti–F (2.02 Å) bonds per nm², for the two new faces together.", "The slab's two sides differ, so its energy and stress are their means, and any pair of numbers is in the order of the terminations.", "With a U, the d or f electrons at a face may have several states, and no other was sought.", "The slab is bare and stoichiometric. A learned potential (PET-OMat) chose its cut.", "The remaining notes are on the crystal's structure and ground state.", "In our tests on five chlorides and bromides, the gap in r²SCAN with a U was up to 1.5 eV too narrow. We have tested no fluoride, whose gap may be several eV too narrow.", "r²SCAN+U can choose the wrong magnetic order, or give one to a crystal that really has none.", "With a U, an order of the d orbitals can distort a crystal far more than it really does."], "caution": "Some of these results are doubtful; see the notes after them.", "values": {"mean_surface_energy_J_per_m2": null, "ionisation_energy_eV": null, "electron_affinity_eV": null}, "structure": {"cell": {"a": 9.56, "b": 5.506, "c": 6.759, "beta": 90.37}, "sites": [["Cr", "2a", 0, 0, 0], ["Ti", "4c", 0.1666, 0.5024, 0.3289], ["F", "2b", 0, 0.5088, 0.5], ["F", "4c", 0.0829, 0.2409, 0.1624], ["F", "4c", 0.0842, 0.7491, 0.1613], ["F", "4c", 0.1611, 0.997, 0.8375], ["F", "4c", 0.2499, 0.2683, 0.502]], "relaxed_in": "r²SCAN+U (U = 1 eV on Cr and 1.4 eV on Ti)", "starting_structure": "a calculated one, made by putting other elements into a structure from the Materials Project or the Crystallography Open Database and relaxing it with the learned potential PET-OMat", "slab": {"atoms": 60, "thickness_A": 19.5, "surface_cell": {"a": 5.52, "b": 8.72, "gamma": 71.9}}}, "ground_state": {"method": "r²SCAN+U", "program": "dft", "energy_above_hull_meV_per_atom": 13, "magnetic_order": "ferrimagnetic"}, "notes_on_the_results": {"notes": ["As cut, the slab has an electric field inside, from a polar cut or from charge that passes between its sides, and it wasn't relaxed. Another termination of this face needn't have one. Such a field tilts a slab's levels, and makes its energy depend on its thickness. So its figures are unreliable, and none is given as a value.", "The remaining notes are on the crystal's structure and ground state.", "The crystal's relaxation began in space group P-3m1 with 12 atoms in the primitive cell, and didn't keep that symmetry."], "on_the_method": {"known_error": "None applies, since it gives no value."}}, "run_times": {"this_property": ["The learned potential PET-OMat, first guess at the structure, which DFT may not use (12 atoms): 11 s on 4 vCPUs (AMD EPYC).", "The learned potential PET-OMat, screening and relaxations of candidate slabs, 3 runs (at most 96 atoms): from 2.3 min (1 face) to 10 min (13 faces) on 16 vCPUs, summing to 15 min.", "r²SCAN+U relaxation in a fixed cell, 5 runs (spin-polarised): from 29 s (12 atoms, 72 k-points, 6 steps) to 87 min (72 atoms, 21 k-points, cell with vacuum, 19 steps) on 16 vCPUs (Intel Xeon), summing to 1.8 h.", "r²SCAN+U single point, 2 runs (12 atoms, spin-polarised): 48 s (72 k-points) and 60 s (84 k-points) on 4 vCPUs (Intel Xeon).", "r²SCAN+U single point, 8 runs (spin-polarised): from 23 s (24 atoms, 56 k-points) to 23 min (60 atoms, 70 k-points, cell with vacuum) on 16 vCPUs (Intel Xeon), summing to 51 min.", "r²SCAN+U single point with band energies (12 atoms, 36 k-points, bands at 1 k-point, spin-polarised): 25 s on 4 vCPUs (Intel Xeon).", "HSE06 single point with band energies (12 atoms, 36 k-points, bands at 2 k-points, spin-polarised): 34 s on 16 vCPUs (AMD EPYC).", "Together these used 46 vCPU-hours.", "These runs were for 3 cuts of its faces together."]}}